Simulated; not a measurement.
{"formula": "GaAlAs2", "space_group": "P-4m2", "property": "a dopant's or impurity's charge states, levels and formation energy", "of": {"defect": "Ru on Ga's site"}, "series": ["Guests on Ga's site in GaAlAs2 (P-4m2)", "Ru on Ga's site in different crystals"], "results": {"r²SCAN": {"method": {"name": "r²SCAN supercell at one k-point, searched from several starting structures in PBEsol, corrected for its size, and set against HSE06's band edges, with the energies of the states that are stable or nearly so from a larger supercell of 96 atoms at four k-points", "program": "VASP 6.6.1 for the supercells and the alignment of the band edges, and our DFT code for the host's permittivities, gap in HSE06 and competing phases, with our own scripts for the search, the relaxations and the size correction", "known_error": "As it's run here, against 33 measured levels of 4d and 5d metals on a site (21 in Si or Ge), this method was 0.18 eV off on average, or 14% of the gap (35% at worst), and mostly too high, where guessing mid-gap is 26% off. Any that it didn't find in the gap (5) count as at its edge. That passed our mark. The tests of the method as it's run here weren't blind: the calculation, and our rules for which values count, were refined after results on those cases had been seen, though nothing was fitted to them. Formation energies were checked only for 8 interstitial 3d metals in Si, and were 0.43 eV (16%) from measured ones on average, and mostly too low.", "formation_energies": "They are VASP's, all shifted by under 0.01 eV, which is our DFT code's difference from it on single points at a charge of 0, each with its own elements. That is because VASP's PAW files here are lighter."}, "values": {"host_band_gap_in_HSE06_eV": 1.85, "stable_charges": [1, 0, -1, -2], "transition_levels": [{"charges": "+1/0", "above_valence_band_eV": 0.88, "below_conduction_band_eV": 0.97}, {"charges": "0/-1", "above_valence_band_eV": 1.32, "below_conduction_band_eV": 0.52}, {"charges": "-1/-2", "above_valence_band_eV": 1.73, "below_conduction_band_eV": 0.11}], "formation_energy_with_fermi_level_at_valence_band_top_eV": {"+1": 1.73, "0": 2.6, "-1": 3.92, "-2": 5.66, "-3": 8.3}, "formation_energy_with_fermi_level_in_mid_gap_eV": 2.6, "growth_for_these_energies": {"favours_the_defect": "most", "chemical_potentials_from_elements_at_0_K_eV": {"Ru": -0.6, "Ga": -0.53}, "in_equilibrium_with": ["solid GaAs from the Materials Project", "solid RuAs₂ from the Materials Project", "solid AlAs from the Materials Project", "solid Ru₂Al₃ from the Materials Project"]}, "unpaired_electrons": {"+1": 0, "0": 1, "-1": 2, "-2": 3}, "capture_of_a_carrier": {"check_of_the_relaxation_energy": {"method": "r²SCAN in VASP, on its own structures, corrected for each cell's size", "in_the_first_supercell_at_one_k_point_eV": 0.16, "in_96_atoms_with_four_k_points_eV": 0.16}, "charge_before": 1, "captures": "electron", "zero_phonon_line_eV": 0.97, "relaxation_energy_eV": 0.16, "mean_phonon_energy_meV": 28, "huang_rhys_factor": 5.7, "classical_barrier_to_nonradiative_capture_eV": 1.01, "emission_peak_if_radiative_eV": 0.81, "emission_width_at_300_K_eV": 0.23}}, "bader_charges": {"method": "Bader's partition of r²SCAN's density in our DFT code, on VASP's structures and spins, in units of e. They are usually much smaller than formal charges.", "by_the_cell's_charge": {"+1": {"guest": 0.15, "atom_that_it_replaces": 0.78, "nearest_neighbours": [{"element": "As", "count": 4, "mean_charge": -1.15, "in_the_perfect_crystal": -1.45}]}, "0": {"guest": 0.14, "atom_that_it_replaces": 0.78, "nearest_neighbours": [{"element": "As", "count": 4, "mean_charge": -1.25, "in_the_perfect_crystal": -1.45}]}, "−1": {"guest": 0.1, "atom_that_it_replaces": 0.78, "nearest_neighbours": [{"element": "As", "count": 4, "mean_charge": -1.35, "in_the_perfect_crystal": -1.45}]}, "−2": {"guest": 0.06, "atom_that_it_replaces": 0.78, "nearest_neighbours": [{"element": "As", "count": 4, "mean_charge": -1.44, "in_the_perfect_crystal": -1.45}]}}}, "second_code": {"method": "Our DFT code repeated the stable states in r²SCAN as single points on VASP's structures and spins, with its own PAW files and its own energies of the elements. It then searched each for a lower electronic state, with the spin free and the atoms held. The structures, the band edges, any change in a larger supercell and any hydrogen-like estimate are taken from the first calculation, so those aren't checked.", "levels_above_valence_band": {"(+1/0)": {"VASP_eV": 0.88, "dft_eV": 0.87, "difference_as_percent_of_the_gap": -0.3}, "(0/−1)": {"VASP_eV": 1.32, "dft_eV": 1.31, "difference_as_percent_of_the_gap": -0.6}, "(−1/−2)": {"VASP_eV": 1.73, "dft_eV": 1.73, "difference_as_percent_of_the_gap": -0.3}}, "formation_energy_from_the_elements_in_mid_gap": {"VASP_eV": 2.53, "dft_eV": 2.53, "difference_as_percent": 0.1}, "search_by_charge": {"+1": "It found no state more than 0.05 eV lower.", "0": "It found no state more than 0.05 eV lower.", "−1": "It found no state more than 0.05 eV lower.", "−2": "It found no state more than 0.05 eV lower."}}, "g0w0": {"method": "Our DFT code ran G₀W₀ from r²SCAN, without spin–orbit coupling, on the host's own cell, with a k-mesh of 4×4×3, and on the defect's closed shells, with the supercell's 48 sites and one k-point. A closed shell's quasiparticle gives the level with the atoms held, and our own code corrects that for the cell's size, taking its charge as a point. VASP's energy of the relaxation that follows is added where an electron leaves, and subtracted where one arrives. A level that takes several electrons at once is the mean of its steps. These levels weren't converged in the cell's size or checked against measurements, and a d or f level can depend strongly on the functional from which G₀W₀ starts.", "host's_gap_eV": 2.04, "levels": {"(+1/0)": {"r²SCAN's_level_as_percent_of_HSE06's_gap": 48, "G₀W₀'s_level_above_its_valence_band_eV": 0.96, "as_percent_of_its_gap": 47, "steps": [{"from_charge": 1, "to_charge": 0, "G₀W₀'s_level_with_the_atoms_held_eV": 1.12, "r²SCAN's_relaxation_energy_eV": 0.16}]}}}}, "HSE06": {"method": {"name": "HSE06 supercell at one k-point, with the atoms relaxed from where r²SCAN left them after a search in PBEsol, and corrected for its size, with r²SCAN's changes of energy in a larger supercell of 96 atoms at four k-points", "program": "Our DFT code, after the semilocal runs in VASP 6.6.1, with our own scripts for the search, the relaxations and the size correction", "known_error": "As it's run here, against 33 measured levels of 4d and 5d metals on a site (21 in Si or Ge), this method was 0.12 eV off on average, or 10% of the gap (32% at worst), and mostly too high, where guessing mid-gap is 26% off. Any that it didn't find in the gap (6) count as at its edge. That passed our mark. The tests of the method as it's run here weren't blind: the calculation, and our rules for which values count, were refined after results on those cases had been seen, though nothing was fitted to them."}, "values": {"host_band_gap_eV": 1.85, "stable_charges": [1, 0, -1, -2], "transition_levels": [{"charges": "+1/0", "above_valence_band_eV": 0.78, "below_conduction_band_eV": 1.07}, {"charges": "0/-1", "above_valence_band_eV": 1.24, "below_conduction_band_eV": 0.6}, {"charges": "-1/-2", "above_valence_band_eV": 1.68, "below_conduction_band_eV": 0.17}], "capture_of_a_carrier": {"check_of_the_relaxation_energy": {"method": "r²SCAN in VASP, on its own structures, corrected for each cell's size", "in_the_first_supercell_at_one_k_point_eV": 0.16, "in_96_atoms_with_four_k_points_eV": 0.16}, "charge_before": 1, "captures": "electron", "zero_phonon_line_eV": 1.07, "relaxation_energy_eV": 0.18, "mean_phonon_energy_meV": 27, "huang_rhys_factor": 6.6, "classical_barrier_to_nonradiative_capture_eV": 1.1, "emission_peak_if_radiative_eV": 0.89, "emission_width_at_300_K_eV": 0.24}}}, "DD-RSH-CAM": {"method": {"name": "DD-RSH-CAM supercell at one k-point, with the atoms relaxed from where r²SCAN left them after a search in PBEsol, and corrected for its size, with r²SCAN's changes of energy in a larger supercell of 96 atoms at four k-points", "program": "Our DFT code, after the semilocal runs in VASP 6.6.1, with our own scripts for the search, the relaxations and the size correction", "known_error": "As it's run here, against 31 measured levels of 4d and 5d metals on a site (21 in Si or Ge), this method was 0.17 eV off on average, or 13% of the gap (32% at worst), and mostly too high, where guessing mid-gap is 25% off. Any that it didn't find in the gap (6) count as at its edge. That passed our mark. It gave no value for 2 more. The tests of the method as it's run here weren't blind: the calculation, and our rules for which values count, were refined after results on those cases had been seen, though nothing was fitted to them."}, "values": {"host_band_gap_eV": 2.01, "stable_charges": [1, 0, -1, -2], "transition_levels": [{"charges": "+1/0", "above_valence_band_eV": 0.78, "below_conduction_band_eV": 1.23}, {"charges": "0/-1", "above_valence_band_eV": 1.22, "below_conduction_band_eV": 0.8}, {"charges": "-1/-2", "above_valence_band_eV": 1.64, "below_conduction_band_eV": 0.37}], "capture_of_a_carrier": {"check_of_the_relaxation_energy": {"method": "r²SCAN in VASP, on its own structures, corrected for each cell's size", "in_the_first_supercell_at_one_k_point_eV": 0.13, "in_96_atoms_with_four_k_points_eV": 0.15}, "charge_before": -1, "captures": "hole", "zero_phonon_line_eV": 1.22, "relaxation_energy_eV": 0.19, "mean_phonon_energy_meV": 29, "huang_rhys_factor": 6.5, "classical_barrier_to_nonradiative_capture_eV": 1.42, "emission_peak_if_radiative_eV": 1.03, "emission_width_at_300_K_eV": 0.24}}}}, "agreement": "The functionals r²SCAN, HSE06 and DD-RSH-CAM agree that this defect can turn positive (a donor level) or negative (an acceptor level), and that it is stable at a charge of +1, 0, −1 and −2. A level counts here however deep it is, and needn't dope the crystal. Of the levels that can be compared, (−1/−2) differs most: r²SCAN, HSE06 and DD-RSH-CAM put it 94%, 91% and 82% of the way up their gaps, and differ by 12% of the gap. These results aren't independent: the hybrids start from r²SCAN's structures and spins, or from each other's, and try no other charge, and r²SCAN takes HSE06's band edges.", "formation_energy_from_the_elements_in_mid_gap": {"about": "The guest comes from its element at 0 K, and any atom that it replaces returns to its own, so no compound limits their chemical potentials. The Fermi level is in the middle of HSE06's gap, and each method has its own lowest charge there. The elements have r²SCAN's structures and magnetic orders in each method, but for weak moments and moves worth under 0.05 eV, and any change that r²SCAN found in a larger supercell is added in each. Unless it's noted otherwise, the r²SCAN and rev-vdW-DF2 values are VASP's, shifted by our DFT code's difference from it on single points in r²SCAN. The HSE06 value comes from the same code and supercells as its levels, with no dispersion forces. The rev-vdW-DF2 value comes from single points in VASP on r²SCAN's structures and spins, at each charge within 0.5 eV of the lowest in r²SCAN. HSE06's and rev-vdW-DF2's formation energies haven't been checked against measurements. The charge in mid-gap is 0 in r²SCAN, 0 in HSE06, +1 in rev-vdW-DF2. HSE06's value rests on elemental Ru, and a hybrid is poorly suited to a metal with partly filled d bands.", "r²SCAN": {"program": "VASP, shifted towards our DFT code", "charge": 0, "energy_eV": 2.53}, "HSE06": {"program": "our DFT code", "charge": 0, "energy_eV": 2.3, "by_charge_with_fermi_level_at_valence_band_top_eV": {"+1": 1.53, "0": 2.3, "−1": 3.54, "−2": 5.22}}, "rev-vdW-DF2": {"program": "VASP, shifted towards our DFT code", "charge": 1, "energy_eV": 2.52}, "agreement": {"on_the_sign": "they agree", "spread_eV": 0.23, "spread_as_percent_of_the_mean_size": 9}}, "explaining_quantities": {"about": "These are for the first supercell, and the charges that came out stable, except those whose energy is only an estimate. Each functional relaxes from the last one's structure, and stops once it's predicted to gain under 8 meV more (16 in r²SCAN, after its first step), so distances may be a few hundredths of an Å off its own minimum, or still the last one's. One k-point can split bonds that should be equal, by as much as 6% for a soft centre in a narrow gap, and so a splitting of that size doesn't show a real distortion. A guest's move off its site may be false too. Orbitals are Kohn–Sham ones at the supercell's one k-point, which misses the band edges, and count from that functional's own valence-band top with no correction for the cell's charge, so they aren't transition levels. The nearest atoms needn't all be bonded.", "host_band_edges_on_r²SCAN's_structure_with_the_mean_potentials_aligned": {"r²SCAN": {"valence_band_top_eV": 0.0, "conduction_band_bottom_eV": 1.45}, "HSE06": {"valence_band_top_eV": -0.2, "conduction_band_bottom_eV": 1.65}}, "host_static_permittivity_in_r²SCAN_principal_values": [11.8, 11.8, 11.8], "r²SCAN": {"moments_and_shares": "within VASP's atomic spheres", "nearest_atoms_of_the_replaced_atom_Å": {"As": [2.46, 2.46, 2.46, 2.46]}, "by_charge": {"+1": {"nearest_atoms_Å": {"As": [2.38, 2.39, 2.39, 2.4]}, "guest_off_its_site_Å": 0.04, "largest_move_of_a_host_atom_Å": 0.11, "the_cell's_moment_μB": 0, "highest_filled_orbital": {"eV": -0.28, "percent_on_the_guest": 36}, "lowest_empty_orbital": {"eV": 0.93, "percent_on_the_guest": 55}}, "0": {"nearest_atoms_Å": {"As": [2.4, 2.4, 2.41, 2.41]}, "guest_off_its_site_Å": 0.03, "largest_move_of_a_host_atom_Å": 0.11, "the_cell's_moment_μB": 1, "moment_on_the_guest_μB": 0.58, "highest_filled_orbital": {"eV": 0.69, "percent_on_the_guest": 54}, "lowest_empty_orbital": {"eV": 1.09, "percent_on_the_guest": 56}}, "-1": {"nearest_atoms_Å": {"As": [2.4, 2.41, 2.43, 2.44]}, "guest_off_its_site_Å": 0.01, "largest_move_of_a_host_atom_Å": 0.1, "the_cell's_moment_μB": 2, "moment_on_the_guest_μB": 1.17, "highest_filled_orbital": {"eV": 0.91, "percent_on_the_guest": 55}, "lowest_empty_orbital": {"eV": 1.42, "percent_on_the_guest": 55}}, "-2": {"nearest_atoms_Å": {"As": [2.43, 2.44, 2.44, 2.44]}, "guest_off_its_site_Å": 0.01, "largest_move_of_a_host_atom_Å": 0.06, "the_cell's_moment_μB": 3, "moment_on_the_guest_μB": 1.75, "highest_filled_orbital": {"eV": 1.28, "percent_on_the_guest": 53}, "lowest_empty_orbital": {"eV": 1.94, "percent_on_the_guest": 49}}}}, "HSE06": {"moments_and_shares": "Hirshfeld's and Voronoi's, in our DFT code", "nearest_atoms_of_the_replaced_atom_Å": {"As": [2.46, 2.46, 2.46, 2.46]}, "by_charge": {"+1": {"nearest_atoms_Å": {"As": [2.37, 2.37, 2.37, 2.38]}, "guest_off_its_site_Å": 0.04, "largest_move_of_a_host_atom_Å": 0.12, "the_cell's_moment_μB": 0, "highest_filled_orbital": {"eV": -0.36, "percent_on_the_guest": 4}, "lowest_empty_orbital": {"eV": 1.31, "percent_on_the_guest": 34}}, "0": {"nearest_atoms_Å": {"As": [2.39, 2.4, 2.4, 2.4]}, "guest_off_its_site_Å": 0.03, "largest_move_of_a_host_atom_Å": 0.12, "the_cell's_moment_μB": 1, "moment_on_the_guest_μB": 0.63, "highest_filled_orbital": {"eV": 0.49, "percent_on_the_guest": 30}, "lowest_empty_orbital": {"eV": 1.51, "percent_on_the_guest": 37}}, "-1": {"nearest_atoms_Å": {"As": [2.4, 2.4, 2.43, 2.44]}, "guest_off_its_site_Å": 0.03, "largest_move_of_a_host_atom_Å": 0.12, "the_cell's_moment_μB": 2, "moment_on_the_guest_μB": 1.27, "highest_filled_orbital": {"eV": 0.72, "percent_on_the_guest": 32}, "lowest_empty_orbital": {"eV": 1.85, "percent_on_the_guest": 37}}, "-2": {"nearest_atoms_Å": {"As": [2.44, 2.44, 2.44, 2.44]}, "guest_off_its_site_Å": 0.01, "largest_move_of_a_host_atom_Å": 0.07, "the_cell's_moment_μB": 3, "moment_on_the_guest_μB": 1.91, "highest_filled_orbital": {"eV": 1.12, "percent_on_the_guest": 33}, "lowest_empty_orbital": {"eV": 2.41, "percent_on_the_guest": 19}}}}, "DD-RSH-CAM": {"moments_and_shares": "Hirshfeld's and Voronoi's, in our DFT code", "nearest_atoms_of_the_replaced_atom_Å": {"As": [2.46, 2.46, 2.47, 2.47]}, "by_charge": {"+1": {"nearest_atoms_Å": {"As": [2.35, 2.36, 2.36, 2.37]}, "guest_off_its_site_Å": 0.04, "largest_move_of_a_host_atom_Å": 0.14, "the_cell's_moment_μB": 0, "highest_filled_orbital": {"eV": -0.36, "percent_on_the_guest": 3}, "lowest_empty_orbital": {"eV": 1.45, "percent_on_the_guest": 32}}, "0": {"nearest_atoms_Å": {"As": [2.39, 2.39, 2.4, 2.4]}, "guest_off_its_site_Å": 0.02, "largest_move_of_a_host_atom_Å": 0.13, "the_cell's_moment_μB": 1, "moment_on_the_guest_μB": 0.76, "highest_filled_orbital": {"eV": 0.4, "percent_on_the_guest": 26}, "lowest_empty_orbital": {"eV": 1.59, "percent_on_the_guest": 35}}, "-1": {"nearest_atoms_Å": {"As": [2.4, 2.41, 2.45, 2.45]}, "guest_off_its_site_Å": 0.02, "largest_move_of_a_host_atom_Å": 0.13, "the_cell's_moment_μB": 2, "moment_on_the_guest_μB": 1.45, "highest_filled_orbital": {"eV": 0.61, "percent_on_the_guest": 27}, "lowest_empty_orbital": {"eV": 1.91, "percent_on_the_guest": 35}}, "-2": {"nearest_atoms_Å": {"As": [2.45, 2.45, 2.46, 2.46]}, "guest_off_its_site_Å": 0.01, "largest_move_of_a_host_atom_Å": 0.08, "the_cell's_moment_μB": 3, "moment_on_the_guest_μB": 2.09, "highest_filled_orbital": {"eV": 1.01, "percent_on_the_guest": 28}, "lowest_empty_orbital": {"eV": 2.56, "percent_on_the_guest": 12}}}}}, "structure": {"host": {"relaxed_in": "r²SCAN", "relaxed_by": "our DFT code", "cell": {"a": 4.014, "c": 5.669}, "sites": [["Ga", "1a", 0, 0, 0], ["Al", "1c", 0.5, 0.5, 0.5], ["As", "2g", 0, 0.5, 0.2507]], "starting_structure": "an ordered model of a disordered alloy, made by putting other elements into a structure from the Materials Project or the Crystallography Open Database and relaxing it with the learned potential PET-OMat"}, "defect_in_r²SCAN": {"supercell_vectors_Å": [[-4.014, -8.028, -5.669], [4.014, -8.028, 5.669], [-8.028, 4.014, 5.669]], "the_16_nearest_atoms_from_the_guest_by_charge_Å": {"+1": [["As", -1.93, 0.01, -1.39], ["As", 1.93, 0.0, -1.41], ["As", -0.02, 1.98, 1.34], ["As", -0.01, -1.99, 1.34], ["Al", 2.02, 1.99, 2.79], ["Al", 2.02, -1.99, 2.79], ["Al", -2.03, -1.99, 2.8], ["Al", -2.04, 2.0, 2.8], ["Ga", 4.01, 0.0, -0.01], ["Ga", -4.02, 0.01, 0.0], ["Al", 1.97, -2.02, -2.87], ["Al", -1.98, -2.02, -2.87], ["Al", -1.98, 2.03, -2.87], ["Al", 1.99, 2.03, -2.87], ["Ga", 0.01, 4.05, -0.08], ["Ga", -0.01, -4.05, -0.08]], "0": [["As", -1.91, -0.01, -1.45], ["As", 1.9, -0.01, -1.48], ["As", -0.02, 1.94, 1.43], ["As", -0.02, -1.94, 1.43], ["Ga", 3.93, -0.01, -0.03], ["Ga", -3.96, -0.01, -0.03], ["Ga", 0.01, 3.96, -0.03], ["Ga", -0.02, -3.97, -0.03], ["Al", 2.0, 2.0, 2.83], ["Al", 2.0, -2.01, 2.84], ["Al", -2.03, -2.01, 2.84], ["Al", -2.03, 2.0, 2.84], ["Al", -2.0, 2.01, -2.88], ["Al", 1.99, 2.0, -2.9], ["Al", -1.99, -2.03, -2.88], ["Al", 1.98, -2.02, -2.9]], "-1": [["As", 0.0, 1.91, 1.46], ["As", 0.01, -1.91, 1.46], ["As", -1.99, 0.0, -1.4], ["As", 2.0, 0.0, -1.4], ["Ga", 0.0, -3.94, 0.02], ["Ga", -0.01, 3.94, 0.02], ["Al", -2.01, -1.98, -2.83], ["Al", 2.02, 1.98, -2.83], ["Al", -2.02, 1.99, -2.83], ["Al", 2.02, -1.98, -2.83], ["Ga", -4.01, 0.01, -0.02], ["Ga", 4.01, 0.01, -0.02], ["Al", -2.0, -1.99, 2.85], ["Al", -2.01, 2.01, 2.85], ["Al", 2.01, 2.01, 2.85], ["Al", 2.01, -2.0, 2.86]], "-2": [["As", -1.98, -0.01, -1.41], ["As", 1.98, 0.0, -1.42], ["As", 0.0, 1.98, 1.42], ["As", 0.0, -1.98, 1.43], ["Ga", 0.0, -3.98, 0.05], ["Ga", -0.02, 3.98, 0.05], ["Ga", 3.99, 0.02, -0.04], ["Al", -2.04, 1.97, -2.82], ["Al", 2.01, 1.98, -2.82], ["Al", 2.02, -1.98, -2.82], ["Ga", -4.0, 0.0, -0.06], ["Al", -1.99, -2.02, 2.83], ["Al", -2.04, -1.98, -2.82], ["Al", -1.98, 2.03, 2.82], ["Al", 1.97, -2.04, 2.83], ["Al", 1.97, 2.04, 2.83]]}}}, "notes": {"on all the methods": ["Charges from +1 to −3 were calculated, in a supercell of 48 atoms whose images lie 10.6 Å apart. There, at one mean-value k-point, away from Γ, VASP relaxed 38 defect structures with PBEsol, and then, with r²SCAN, the best at each charge that the defect held. A relaxation stops, often at its first step in the second functional, once it is predicted to gain under 4 meV more in the first or 8 meV in the second (16 after its first step), and that gain is counted. One that runs out of steps may have up to 50 meV left. The size correction (after Kumagai and Oba) uses a static permittivity of 11.8. Of the structures in PBEsol, 16 began from random distortions, at charges of +1, 0, −1 and −2. Where PBEsol left other forms near the best there, the lowest few were relaxed in r²SCAN too. That stage found no clearly lower state that is counted.", "Only the nearest neighbours are listed, so longer bonds may be left out.", "Every value leaves out spin–orbit coupling, which in r²SCAN narrows the host's gap by 0.10 eV (7%).", "The host was relaxed with its symmetry kept. On a coarser k-mesh that both codes took, VASP's gap with the supercell's PAW files differs from our DFT code's in HSE06 by −0.003 eV (−0.2%), and in DD-RSH-CAM by −0.003 eV (−0.2%).", "DD-RSH-CAM's share of exact exchange comes from the electronic permittivity in r²SCAN, and wasn't made self-consistent. Fitted to the screening in the random-phase approximation on r²SCAN's bands, its inverse range is 1.20 Å⁻¹.", "The search can still miss a lower structure. In 91 settled defects of a random sample, twelve further random starting structures at each charge that they held lowered the least energy at some Fermi level by over 0.1 eV in 11, in r²SCAN's first supercell. The median of those falls was 0.4 eV (17% of the gap), and the largest 1.9 eV. Counting unstable charges too, 27 of 424 states fell by over 0.1 eV. This record's values include no such further random structures.", "To scale any error here, 0.1 eV is 5.4% of this crystal's gap in HSE06. The tests and other runs of ours that the methods' notes cite mostly used earlier builds of the programs."], "on r²SCAN": ["Aligned by the mean electrostatic potential, HSE06's valence-band top lies 0.20 eV below r²SCAN's, and its conduction-band bottom 0.19 eV above r²SCAN's, whose gap is 1.45 eV with the supercell's settings. Unless it is said below, a deep level stays put while those edges move, so its depth changes by that edge's shift.", "With r²SCAN, VASP also relaxed the states that are stable or nearly so in a larger supercell, of 96 atoms whose images lie 13.9 Å apart, and corrected them likewise. That changed their energies by +0.15 eV at +1, +0.15 eV at 0, +0.17 eV at −1 and −0.02 eV at −2. In that cell they and the perfect crystal were last relaxed with four k-points in place of one, which by itself changed their energies by up to 0.09 eV. The results include those changes, while the structures and the relaxation that follows a capture are the first cell's. Any other charge takes the change of the nearest one that was repeated. Counting from the valence-band top, the first cell alone gave (+1/0) at 0.88 eV; (0/−1) at 1.31 eV. A still larger cell might move (−1/−2) and the formation energy by up to as much again, either way.", "At a charge of −1, with two unpaired electrons and 81% of the atoms' spin on one Ru, it has 4 As at 2.40 to 2.44 Å, where Ga had 4 As at 2.46 Å. At a charge of −2, with three unpaired electrons and 81% of the atoms' spin on one Ru, it has 4 As at 2.44 Å, where Ga had 4 As at 2.46 Å. At a charge of 0, with one unpaired electron and 83% of the atoms' spin on one Ru, it has 4 As at 2.41 Å, where Ga had 4 As at 2.46 Å. At a charge of +1, it has 4 As at 2.39 Å, where Ga had 4 As at 2.46 Å.", "These energies put the crystal 4 meV per atom above its competing phases of other formulas, which is within the functional's error, so it is taken as level with them, which narrows the chemical potentials' range or fixes them.", "At a charge of +1 the defect can capture an electron from the conduction-band bottom, which frees 0.97 eV. The atoms then move, by 2.5 amu^½ Å in mass-weighted distance, and give 0.16 eV to phonons, so the emission peaks at 0.81 eV. Of that relaxation, 0.03 eV is the correction for the cell's size, mostly for the ions' polarisation beyond it. The motion and its forces are only those within the cell. By the forces that set off that motion, the phonons' mean energy is 28 meV, and so the Huang–Rhys factor is 5.7. That makes the band 0.16 eV wide at half its height in the cold, and 0.23 eV at 300 K. The two states' parabolas cross 1.0 eV up, which is the classical barrier to capture without light. Any error in HSE06's gap passes into these energies. Stiff modes rule the phonons' mean energy, so the Huang–Rhys factor is a lower bound. This isn't the light of a transition within Ru's own d or f shells, which wasn't calculated. In our tests of an earlier version of this method in GaN, emission peaks were 0.15 to 0.9 eV too low, or 4 to 26% of its gap.", "Where Ru has a partly filled d or f shell, its levels are less sure, since r²SCAN misplaces such a shell. That near the conduction-band bottom, and at so high a charge, (−1/−2) may not lie in the gap at all, given the error of the correction for the cell's size.", "At a charge of −3, where it isn't stable, the last carriers may be the band's own, which only so small a cell holds near the defect. The level (−1/−2) lies inside r²SCAN's own conduction band, and would leave the gap if it moved with that edge to HSE06's.", "The chemical potentials rest on energies at 0 K in r²SCAN, by our DFT code, of the elements, the host and any competing phases, each relaxed within its symmetry and searched for lower magnetic states in small cells. Those phases were picked from lists of known and predicted crystals by earlier calculations and learned potentials' estimates, so one may have been missed. Unmeasured cells that seem to be only the host with a little of the guest weren't counted."], "on HSE06": ["Our DFT code then relaxed the perfect cell and six of the defect's structures in HSE06, on the same lattice. The perfect cell's atoms hardly moved. The valence-band top and the gap of 1.85 eV are HSE06's by our DFT code for the crystal's own cell, whose atoms were relaxed likewise, but on a k-mesh and with its symmetry kept. That hardly changed the gap.", "At each structure's end our DFT code searched for a lower electronic state, with the net spin free. The atoms were held in that search, so it can miss a state that is lower only once they have moved. For the states that count it found none more than 0.03 eV lower.", "With r²SCAN, VASP also relaxed the states that are stable or nearly so in a larger supercell, of 96 atoms whose images lie 13.9 Å apart, and corrected them likewise. That changed their energies by +0.15 eV at +1, +0.15 eV at 0, +0.17 eV at −1 and −0.02 eV at −2. In that cell they and the perfect crystal were last relaxed with four k-points in place of one, which by itself changed their energies by up to 0.09 eV. HSE06 wasn't run in that cell, and its energies at those charges are given the same changes. A still larger cell might move a level by up to as much again, either way. Any other charge takes the change of the nearest one that was repeated.", "As the Fermi level rises through the gap, the defect's charge goes from +1 to 0, then −1, then −2. (+1/0) lies 0.78 eV above the valence-band top and 1.07 eV below the conduction-band bottom. (0/−1) lies 1.24 eV above the valence-band top and 0.60 eV below the conduction-band bottom. (−1/−2) lies 1.68 eV above the valence-band top and 0.17 eV below the conduction-band bottom.", "Counting from the valence-band top, the study from r²SCAN's energies, in the same gap, has (+1/0) at 0.88 eV; (0/−1) at 1.32 eV; (−1/−2) at 1.73 eV.", "At a charge of −1, with two unpaired electrons and 64% of the atoms' spin on one Ru, it has 4 As at 2.40 to 2.44 Å, where Ga had 4 As at 2.46 Å. At a charge of 0, with one unpaired electron and 63% of the atoms' spin on one Ru, it has 4 As at 2.40 Å, where Ga had 4 As at 2.46 Å. At a charge of −2, with three unpaired electrons and 64% of the atoms' spin on one Ru, it has 4 As at 2.44 Å, where Ga had 4 As at 2.46 Å. At a charge of +1, it has 4 As at 2.37 Å, where Ga had 4 As at 2.46 Å.", "The defect's own relaxation in HSE06 gained 0.01 eV at +1, 0.00 eV at 0, 0.01 eV at −1, 0.01 eV at −2 and 0.02 eV at −3.", "At a charge of +1 the defect can capture an electron from the conduction-band bottom, which frees 1.07 eV. The atoms then move, by 2.7 amu^½ Å in mass-weighted distance, and give 0.18 eV to phonons, so the emission peaks at 0.89 eV. Of that relaxation, 0.03 eV is the correction for the cell's size, mostly for the ions' polarisation beyond it. The motion and its forces are only those within the cell. By the forces that set off that motion, the phonons' mean energy is 27 meV, and so the Huang–Rhys factor is 6.6. That makes the band 0.16 eV wide at half its height in the cold, and 0.24 eV at 300 K. The two states' parabolas cross 1.1 eV up, which is the classical barrier to capture without light. Any error in HSE06's gap passes into these energies. Stiff modes rule the phonons' mean energy, so the Huang–Rhys factor is a lower bound. This isn't the light of a transition within Ru's own d or f shells, which wasn't calculated. This hybrid's light, as it's calculated here, wasn't checked against measurement.", "Where Ru has a partly filled d or f shell, its levels are less sure, since its starting structures and spins come from semilocal functionals, and a hybrid too can misplace such a shell. That near the conduction-band bottom, and at so high a charge, (−1/−2) may not lie in the gap at all, given the error of the correction for the cell's size."], "on DD-RSH-CAM": ["Our DFT code then relaxed the perfect cell and six of the defect's structures in DD-RSH-CAM, on the same lattice. The perfect cell's atoms moved by up to 0.01 Å, which gained 0.01 eV, and the defect's structures were given the same moves beforehand. The valence-band top and the gap of 2.01 eV are DD-RSH-CAM's by our DFT code for the crystal's own cell, whose atoms were relaxed likewise, but on a k-mesh and with its symmetry kept. That narrowed the gap by 0.01 eV. DD-RSH-CAM's share of exact exchange falls from 100% at short range to 10% at long range, which is the inverse of the crystal's electronic permittivity, and is half way between at 0.4 Å.", "At each structure's end our DFT code searched for a lower electronic state, with the net spin free. The atoms were held in that search, so it can miss a state that is lower only once they have moved. For the states that count it found none more than 0.03 eV lower.", "With r²SCAN, VASP also relaxed the states that are stable or nearly so in a larger supercell, of 96 atoms whose images lie 13.9 Å apart, and corrected them likewise. That changed their energies by +0.15 eV at +1, +0.15 eV at 0, +0.17 eV at −1 and −0.02 eV at −2. In that cell they and the perfect crystal were last relaxed with four k-points in place of one, which by itself changed their energies by up to 0.09 eV. DD-RSH-CAM wasn't run in that cell, and its energies at those charges are given the same changes. A still larger cell might move a level by up to as much again, either way. Any other charge takes the change of the nearest one that was repeated.", "As the Fermi level rises through the gap, the defect's charge goes from +1 to 0, then −1, then −2. (+1/0) lies 0.78 eV above the valence-band top and 1.23 eV below the conduction-band bottom. (0/−1) lies 1.22 eV above the valence-band top and 0.80 eV below the conduction-band bottom. (−1/−2) lies 1.64 eV above the valence-band top and 0.37 eV below the conduction-band bottom.", "Counting from the valence-band top, the study from r²SCAN's energies, in HSE06's gap of 1.8 eV, has (+1/0) at 0.88 eV; (0/−1) at 1.32 eV; (−1/−2) at 1.73 eV. That puts (+1/0) 0.97 eV, (0/−1) 0.52 eV and (−1/−2) 0.11 eV below HSE06's conduction-band bottom.", "At a charge of −1, with two unpaired electrons and 72% of the atoms' spin on one Ru, it has 4 As at 2.40 to 2.45 Å, where Ga had 4 As at 2.46 Å. At a charge of 0, with one unpaired electron and 74% of the atoms' spin on one Ru, it has 4 As at 2.39 Å, where Ga had 4 As at 2.46 Å. At a charge of −2, with three unpaired electrons and 70% of the atoms' spin on one Ru, it has 4 As at 2.45 Å, where Ga had 4 As at 2.46 Å. At a charge of +1, it has 4 As at 2.36 Å, where Ga had 4 As at 2.46 Å.", "The defect's own relaxation in DD-RSH-CAM gained 0.02 eV at +1, 0.01 eV at 0, 0.01 eV at −1, 0.02 eV at −2 and 0.02 eV at −3.", "At a charge of −1 the defect can capture a hole from the valence-band top, which frees 1.22 eV. The atoms then move, by 2.5 amu^½ Å in mass-weighted distance, and give 0.19 eV to phonons, so the emission peaks at 1.03 eV. Of that relaxation, 0.03 eV is the correction for the cell's size, mostly for the ions' polarisation beyond it. The motion and its forces are only those within the cell. By the forces that set off that motion, the phonons' mean energy is 29 meV, and so the Huang–Rhys factor is 6.5. That makes the band 0.17 eV wide at half its height in the cold, and 0.24 eV at 300 K. The two states' parabolas cross 1.4 eV up, which is the classical barrier to capture without light. Any error in DD-RSH-CAM's gap passes into these energies. Stiff modes rule the phonons' mean energy, so the Huang–Rhys factor is a lower bound. This isn't the light of a transition within Ru's own d or f shells, which wasn't calculated. This hybrid's light, as it's calculated here, wasn't checked against measurement.", "Where Ru has a partly filled d or f shell, its levels are less sure, since its starting structures and spins come from semilocal functionals, and a hybrid too can misplace such a shell."]}, "run_times": ["HSE06 single point, with a search for lower states, in our DFT code, 2 runs (48 atoms): 235 to 799 s each on 8 vCPUs (Intel Xeon).", "HSE06 relaxation, with a search for lower states, in our DFT code, 7 runs (48 atoms): 103 to 1,917 s each on 8 vCPUs (AMD EPYC, Intel Xeon).", "HSE06 band edges of the host in our DFT code, 2 runs (4 atoms): 6 to 10 s each on 16 vCPUs (AMD EPYC, Intel Xeon).", "HSE06 relaxation of the host's own cell in our DFT code (4 atoms): 9 s on 8 vCPUs (AMD EPYC).", "DD-RSH-CAM single point, with a search for lower states, in our DFT code, 2 runs (48 atoms): 261 to 1,016 s each on 8 vCPUs (AMD EPYC, Intel Xeon).", "DD-RSH-CAM relaxation, with a search for lower states, in our DFT code, 7 runs (48 atoms): 252 to 1,480 s each on 8 vCPUs (AMD EPYC, Intel Xeon).", "DD-RSH-CAM band edges of the host in our DFT code, 2 runs (4 atoms): 14 to 33 s each on 16 vCPUs (AMD EPYC, Intel Xeon).", "DD-RSH-CAM relaxation of the host's own cell in our DFT code (4 atoms): 11 s on 8 vCPUs (AMD EPYC).", "HSE06 single point of a reference in our DFT code, 2 runs (2 to 4 atoms): 24 to 35 s each on 8 vCPUs (AMD EPYC).", "r²SCAN single point, with a search for lower states, in our DFT code, 5 runs (48 atoms): 46 to 187 s each on 8 vCPUs (AMD EPYC, Intel Xeon).", "r²SCAN single point of a reference in our DFT code, 2 runs (2 to 4 atoms): 4 to 6 s each on 8 vCPUs (AMD EPYC).", "G₀W₀ of the host in our DFT code (4 atoms): 11 s on 16 vCPUs (AMD EPYC).", "G₀W₀ of a doped supercell in our DFT code (48 atoms): 39 s on 16 vCPUs (AMD EPYC)."]}